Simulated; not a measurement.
{"formula": "Sc5TiZn6", "space_group": "Cmmm", "property": "relaxed structure and formation energy", "method": {"name": "r²SCAN", "program": "dft", "known_error": "On alloys and other crystals with few anions or none in our tests, it missed measured formation enthalpies by 0.05 eV per atom and volumes by 1.5% on average. Its competing phases and elements may have used any of our builds. Put on one zero, their energies agreed within 0.13 meV per atom in nine of ten, but about one magnetic run in fifty ended in another state."}, "notes": ["A learned potential took the relaxation's first steps, and DFT finished it. No distortion of lower symmetry was looked for, except any that an order of spins or orbitals brings, so the crystal may be unstable against one.", "The hull is built from a list of measured and predicted phases of these elements, in the same method. Most of those were relaxed by a learned potential and then loosely by DFT, which in a few left the potential's cell as it was.", "In our tests the cohesive energies of 22 transition metals missed by 0.4 eV per atom on average, and a compound carries its elements' errors in proportion.", "The states at the Fermi level are averaged over about 0.1 eV.", "A label such as Sc1 counts that element's sites, in the structure's order.", "The formation energy is relative to hcp Sc (ferromagnetic in r²SCAN, unlike the real metal; the moments lower that metal by about 40 meV per Sc atom), ω-Ti (lower in r²SCAN than its usual form) and hcp Zn.", "Our list of phases has no other structure of this formula, so none was compared.", "r²SCAN can give a metal moments that are too large, or that the real one lacks, and can choose the wrong order."], "values": {"formation_energy_eV_per_atom": -0.368, "energy_above_hull_meV_per_atom": 15, "cohesive_energy_eV_per_atom": 3.17, "band_gap_eV": 0.0, "states_at_fermi_level_per_eV_per_atom": 0.65, "unenhanced_sommerfeld_coefficient_mJ_per_K2_per_mol_of_atoms": 1.53, "density_g_per_cm3": 5.12, "volume_Å3_per_atom": 17.97, "magnetic_order": "antiferromagnetic", "kind_of_order_is_decided_in_this_method": true, "net_moment_μB_per_formula_unit": 0.0, "dimensions_of_bonding": 3, "is_polar": false, "nearest_neighbours_Å": {"Ti–Zn": 2.81, "Sc–Zn": 2.82}, "neighbours": {"Sc1": "8 Zn (4 at 2.85 and 4 at 2.86 Å), 2 Ti at 3.30 Å and 4 Sc at 3.33 Å", "Sc2": "8 Zn at 2.88 Å and 6 Sc (2 at 3.25, 2 at 3.30 and 2 at 3.33 Å)", "Sc3": "8 Zn (2 at 2.82, 4 at 2.83 and 2 at 2.91 Å), 2 Ti at 3.26 Å and 4 Sc (2 at 3.30 and 2 at 3.38 Å)", "Ti": "8 Zn (4 at 2.81 and 4 at 2.87 Å) and 6 Sc (4 at 3.26 and 2 at 3.30 Å)", "Zn1": "6 Sc (2 at 2.82, 2 at 2.85 and 2 at 2.88 Å), 2 Ti at 2.87 Å and 6 Zn (1 at 3.27, 4 at 3.28 and 1 at 3.33 Å)", "Zn2": "1 Ti at 2.81 Å, 7 Sc at 2.83 to 2.91 Å and 6 Zn at 3.21 to 3.39 Å"}, "lowest_mixture_of_other_formulas": [{"formula": "ScZn", "space_group": "Pm-3m", "share_of_atoms": 0.833, "formation_energy_eV_per_atom": -0.407, "structure_is_from": "the Materials Project"}, {"formula": "TiZn", "space_group": "P4/mmm", "share_of_atoms": 0.167, "formation_energy_eV_per_atom": -0.263, "structure_is_by_analogy": true}], "energy_above_that_mixture_meV_per_atom": 15}, "structure": {"cell": {"a": 4.667, "b": 13.994, "c": 6.603}, "sites": [["Sc", "2a", 0, 0, 0], ["Sc", "4i", 0, 0.3307, 0], ["Sc", "4j", 0, 0.3376, 0.5], ["Ti", "2d", 0, 0, 0.5], ["Zn", "4l", 0, 0.5, 0.2478], ["Zn", "8n", 0, 0.1645, 0.2567]], "relaxed_in": "r²SCAN", "before_relaxation": {"source": "a calculated one from the Alexandria database", "space_group": "Cmmm", "cell": {"a": 4.684, "b": 14.083, "c": 6.639}, "sites": [["Sc", "2a", 0, 0, 0], ["Sc", "4i", 0, 0.331, 0], ["Sc", "4j", 0, 0.3354, 0.5], ["Ti", "2d", 0, 0, 0.5], ["Zn", "4l", 0, 0.5, 0.2546], ["Zn", "8n", 0, 0.1637, 0.2565]]}}, "run_times": {"relaxation_and_ground_state": ["The learned potential PET-MAD, first guess at the structure, which DFT may not use (12 atoms): 10 s on 4 vCPUs (AMD EPYC).", "r²SCAN single point, 3 runs (12 atoms): from 15 s (48 k-points, spin-polarised) to 26 s (192 k-points, spin-polarised, light settings) on 4 vCPUs (AMD EPYC), summing to 57 s.", "r²SCAN single point, 10 runs (spin-polarised): from 18 s (24 atoms, 96 k-points, light settings) to 46 s (24 atoms, 240 k-points) on 16 vCPUs (AMD EPYC), summing to 4.2 min.", "r²SCAN relaxation, 2 runs (spin-polarised): 20 s (12 atoms, 200 k-points, 5 steps) and 29 s (24 atoms, 100 k-points, 4 steps) on 16 vCPUs (AMD EPYC).", "r²SCAN single point with band energies (24 atoms, 240 k-points, bands at 180 k-points, spin-polarised): 1.7 min on 16 vCPUs (AMD EPYC).", "Together these used 1.9 vCPU-hours."]}}